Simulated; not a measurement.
{"formula": "K2HgTiS4", "space_group": "I-4", "property": "refractive index and optical absorption", "method": {"name": "r²SCAN+rVV10 by independent particles, moved to HSE06's gap, without excitons, local fields, phonons or spin–orbit coupling", "program": "dft", "known_error": "In our tests on 54 crystals with direct gaps over 1.2 eV, it missed the refractive index measured below the gap by 3% on average, while Abbe numbers were about a quarter too high, and absorption near the edge was often only half the measured."}, "notes": ["If p, d or f levels of Hg form a band edge, spin–orbit coupling mixes them, which can brighten a weak or forbidden transition, though not one that parity forbids, and can shrink the spread between polarisations.", "The onsets share the error of HSE06's gap. In our tests on 150 semiconductors to which it gave 1 to 4 eV, HSE06 missed the measured gap by 0.3 eV on average, and was up to about 1 eV too narrow in ionic ones.", "Coordinates of k are in the reciprocal axes of the conventional cell.", "The remaining notes are on the crystal's structure and ground state.", "The gap in r²SCAN+rVV10 is typically 20 to 30% too narrow, by our tests."], "caution": "Some of these results are doubtful; see the notes after them.", "values": {"refractive_index_at_long_wavelengths": 2.33, "electronic_permittivity": 5.41, "refractive_index_at_589_nm": 2.76, "refractive_index_at_589_nm_by_polarisation": {"across c": 2.68, "along c": 2.92}, "birefringence_at_long_wavelengths": 0.164, "birefringence_at_589_nm": 0.241, "abbe_number": null, "onset_of_direct_absorption_at_1_per_μm_eV": 2.07, "onset_above_band_gap_eV": 0.05, "onset_of_direct_absorption_at_10_per_μm_eV": 2.57, "direct_absorption_at_589_nm_per_μm": 3.0, "efficiency_of_an_ideal_solar_cell_0.5_μm_thick_by_direct_absorption_percent": 20.4}, "structure": {"cell": {"a": 7.235, "c": 8.283}, "sites": [["K", "2a", 0, 0, 0], ["K", "2c", 0, 0.5, 0.25], ["Hg", "2b", 0, 0, 0.5], ["Ti", "2d", 0, 0.5, 0.75], ["S", "8g", 0.1637, 0.2835, 0.6125]], "relaxed_in": "r²SCAN+rVV10", "starting_structure": "a calculated one from the Alexandria database"}, "ground_state": {"method": "r²SCAN+rVV10", "program": "dft", "energy_above_hull_meV_per_atom": 70, "magnetic_order": "none"}, "notes_on_the_results": {"notes": ["Every transition is moved up by 0.66 eV, which makes the least direct gap 2.07 eV, as in HSE06. The band gap in HSE06 is 2.01 eV, and without phonons nothing is absorbed between the two.", "The transition across r²SCAN+rVV10's least direct gap, at the zone-boundary point k = (0, 0, 1), is weak: its Kane energy 2|p|²/m is 0.86 eV, as a mean over polarisations (0.00 across c and 2.6 along c). The first transition at that point whose mean Kane energy is 1 eV or more lies 1.25 eV higher.", "Some polarisation reaches 1 per μm at 2.07 eV, and at 2.34 eV all of them do, a spread of 0.27 eV. By axis, it is first reached at 2.34 eV across c and 2.07 eV along c.", "Up to 9 eV, the mean ε₂, smoothed by 0.1 eV, has peaks of 3.8 at 2.8 eV, 5.0 at 3.5 eV, 5.2 at 4.3 eV and 6.7 at 5.2 eV.", "Light of 589 nm lies above the direct gap, so the index there is the real part of a complex one, which we haven't tested and which can change fast with the wavelength. The mean index rises by 0.3066 from 656 to 486 nm, for an Abbe number of 5.7, which doesn't count, since the crystal absorbs at or near those wavelengths.", "Sunlight (AM1.5G) offers 14.3 mA/cm² above the band gap of 2.01 eV, of which a film 500 nm thick on a mirror, with no reflection at its front, absorbs 13.0 by direct transitions. With only the radiative loss of a perfect absorber with that gap, a film's efficiency would be 20.4%."]}, "run_times": {"this_property": ["HSE06 single point with band energies (8 atoms, 4×4×4 k-mesh, bands at 1 k-point): 18 s on 16 vCPUs (Intel Xeon).", "r²SCAN+rVV10 single point with independent-particle optics (8 atoms, 72 k-points, 36-point k-mesh for the optics, 82 bands, k·p interpolation between the k-points): 41 s on 4 vCPUs (Intel Xeon).", "r²SCAN+rVV10 single point with independent-particle optics (8 atoms, 72 k-points, 1 k-point for the optics, 18 empty bands): 27 s on 4 vCPUs (Intel Xeon).", "Together these used 9.3 vCPU-minutes."]}}